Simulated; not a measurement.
{"formula": "BeS", "space_group": "F-43m", "property": "point defect", "of": {"defect": "Ga on Be's site"}, "method": {"name": "DD-RSH-CAM supercell at one k-point, with the atoms held where r²SCAN left them after a search in PBEsol, and corrected for its size", "program": "VASP 6.6.1, with our DFT code for the band gap and the permittivities, and pydefect 0.10.1 for the correction", "known_error": "Seventeen donors' levels were 0.19 eV from measured ones on average, but the six deeper than 0.1 eV were 0.4 off and the worst 1.7."}, "notes": ["Charges from +1 to −1 were calculated, in a supercell of 54 atoms whose images lie 10.3 Å apart. There, at one mean-value k-point, away from Γ, VASP relaxed ten defect structures with PBEsol, and then, with r²SCAN, the best at each charge that the defect held. A relaxation stops, often at its first step in the second functional, once it is predicted to gain under 4 meV more in the first or 8 meV in the second, and that gain is counted. One that runs out of steps may have up to 50 meV left. The size correction (after Kumagai and Oba) uses a static permittivity of 7.1.", "VASP then ran DD-RSH-CAM on four of the defect's structures and on the perfect cell, with the atoms held. Those are the states that were stable in r²SCAN or might become so, and the hybrid hasn't tested any other charge. The valence-band top is the perfect cell's highest level, moved by r²SCAN's step from its k-point to the true top, and the gap of 4.7 eV is DD-RSH-CAM's by our DFT code. DD-RSH-CAM's share of exact exchange falls from 100% at short range to 20% at long range, which is the inverse of the crystal's electronic permittivity, and is half way between at 0.4 Å.", "Only the nearest neighbours are listed, so longer bonds may be left out.", "The remaining notes are on the crystal's structure and ground state.", "The gap in r²SCAN is typically 20 to 30% too narrow, by our tests."], "caution": "Some of these results are doubtful; see the notes after them.", "values": {"host_band_gap_eV": 4.7, "stable_charges": null, "transition_levels": [{"charges": "+1/-1", "above_valence_band_eV": null, "below_conduction_band_eV": null}]}, "structure": {"cell": {"a": 4.869}, "sites": [["Be", "4a", 0, 0, 0], ["S", "4c", 0.25, 0.25, 0.25]], "relaxed_in": "r²SCAN", "starting_structure": "a measured one from the Crystallography Open Database"}, "ground_state": {"method": "r²SCAN", "program": "our DFT code", "energy_above_hull_meV_per_atom": 0, "magnetic_order": "none"}, "notes_on_the_results": {"notes": ["As the Fermi level rises through the gap, the defect's charge seems to go from +1 to −1. (+1/−1) isn't settled: at a charge of 0, the study in r²SCAN, with self-interaction taken out, traps its electron, and the hybrid binds it less than that study does, and by under 0.6 eV if at all, on a structure from that study. Whatever that state's energy, the charges +1 and −1 cross 4.50 eV above the valence-band top and 0.20 eV below the conduction-band bottom, so the donor level is at least that deep. The charge of −1 may not be stable at all, since the state at a charge of 0 may lie lower.", "Counting from the valence-band top, the study from r²SCAN's energies, in HSE06's gap of 4.1 eV, has (+1/0) at 3.56 eV. That puts (+1/0) 0.53 eV below HSE06's conduction-band bottom. That study's energy at a charge of 0 isn't plain r²SCAN's, whose self-interaction tends to spread a carrier. The trapped electron's energy is taken from its orbital, as calculated in the same structure without that carrier. Not all of that study's levels are settled.", "At a charge of +1, it has 4 S at 2.25 Å, where Be had 4 S at 2.11 Å. At a charge of −1, it has 3 S at 2.30 Å and 3 Be at 2.58 Å, where Be had 4 S at 2.11 Å, and lies 1.2 Å off the site.", "With self-interaction taken out, the study in r²SCAN traps an electron 0.53 eV from the conduction-band bottom, at a charge of 0. Methods can differ by half an eV or more on such a carrier, even on one structure.", "These further numbers aren't settled. A state at a charge of 0 isn't counted, since a carrier is bound less than in r²SCAN with its self-interaction taken out. If it is counted, then by DD-RSH-CAM's own states, at +1, 0 and −1, the metastable (+1/0) lies 0.16 eV below the conduction-band bottom.", "No starting structure put a second electron into the first one's distortion, so a state with two may lie lower than any here, which would deepen its level or add one."]}, "run_times": {"this_property": ["Our DFT code, r²SCAN DFPT permittivity and Born charges with their ground state (2 atoms, 7×7×7 k-mesh, 8×8×8 k-mesh for the field's response in a reduced basis): 6 s on 4 vCPUs (AMD EPYC).", "Our DFT code, RPA@r²SCAN dielectric matrix at one q-point with its ground state (2 atoms, 16 k-points, 259 empty bands, 150 eV screening cutoff): 2 s on 4 vCPUs (Intel Xeon).", "Our DFT code, DD-RSH-CAM single point (2 atoms, 6×6×6 k-mesh): 4 s on 16 vCPUs (Intel Xeon).", "Our DFT code, DD-RSH-CAM's screened stand-in single point with band energies (2 atoms, 6×6×6 k-mesh, bands at 2 k-points): 8 s on 16 vCPUs (AMD EPYC).", "Our DFT code, r²SCAN single point (2 atoms, 7×7×7 k-mesh): 1 s on 4 vCPUs (Intel Xeon).", "Our DFT code, HSE06 single point with band energies (2 atoms, 6×6×6 k-mesh, bands at 2 k-points): 3 s on 16 vCPUs (AMD EPYC).", "Our DFT code, r²SCAN single point with band energies (2 atoms, 9×9×9 k-mesh, bands at 4 k-points): 2 s on 4 vCPUs (AMD EPYC).", "Our DFT code, r²SCAN DFPT Γ-point phonons, permittivity and Born charges with their ground state (2 atoms, 7×7×7 k-mesh, 8×8×8 k-mesh for the field's response in a reduced basis): 19 s on 4 vCPUs (AMD EPYC).", "pydefect, finite-size charge corrections, 16 runs: 1 to 4 s each on 4 vCPUs (AMD EPYC), summing to 42 s.", "Its runs, timed or not, include those on the perfect crystal, and the semilocal search for the defect's structures."]}}